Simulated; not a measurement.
{"formula": "CuCl2", "space_group": "C2/m", "property": "dielectric response", "method": {"name": "r²SCAN+rVV10 finite displacements for the vibrations and the Born charges, by forces and Berry phases, and HSE06 perturbation theory for the electronic permittivity, at 0 K, in its magnetic order and averaged over that order's domains", "program": "dft", "known_error": "In our tests of this method on magnetic insulators in which HSE06 gave a value, most of them with a U, the electronic permittivity was typically 5% from the measured one (12 crystals, whose mean errors reached 10%), and the static one typically 7% (15, many measured at room temperature, whose mean errors reached 21%), but no tested crystal was made of layers or chains."}, "notes": ["Perturbation theory here doesn't take r²SCAN with spin, so the electronic permittivity is HSE06's, on the same structure.", "The indices and the reflectance, at normal incidence, hold well below the gap and above the vibrations, and the polarisability is by Clausius and Mossotti's relation. A single permittivity is a mean over directions, and the single index and the reflectance follow from the mean electronic permittivity. The principal indices are listed lowest first, and the birefringence is their spread.", "Tensors have x along a and y in the plane of a and b, and a Born tensor is that of the atom at its site's listed position, with a row for each direction of the field.", "The listed frequencies are harmonic, at Γ and transverse, with each degenerate set given once. Stability away from Γ wasn't calculated.", "The remaining notes are on the crystal's structure and ground state.", "Without a U, the gap in r²SCAN+rVV10 of a compound with moments on an open d shell can be several times too narrow.", "r²SCAN+rVV10 can choose the wrong magnetic order, or give one to a crystal that really has none."], "caution": "Some of these results are doubtful; see the notes after them.", "values": {"static_permittivity": 5.92, "electronic_permittivity": 3.73, "ionic_permittivity": 2.19, "refractive_index": 1.93, "principal_refractive_indices": [1.695, 1.866, 2.201], "birefringence": 0.507, "reflectance_below_the_gap": 0.101, "electronic_polarisability_Å3_per_formula_unit": 7.24, "static_permittivity_tensor": [[7.81, 0, -0.36], [0, 6.5, 0], [-0.36, 0, 3.46]], "electronic_permittivity_tensor": [[3.21, 0, 0.3], [0, 4.85, 0], [0.3, 0, 3.14]], "born_charges_e": [{"site": "Cu", "mean": 1.61, "tensor": [[1.54, 0, -0.07], [0, 2.39, 0], [0.14, 0, 0.89]]}, {"site": "Cl", "mean": -0.8, "tensor": [[-0.77, 0, 0.03], [0, -1.2, 0], [-0.07, 0, -0.45]]}], "infrared_active_frequencies_cm-1": [102, 282, 311], "permittivity_that_each_adds": [1.55, 0.55, 0.09], "other_optical_frequencies_cm-1": [104, 173, 287], "highest_polar_longitudinal_frequency_cm-1": 327}, "measured": ["Measured: static permittivity 10 (at 3 MHz)."], "structure": {"cell": {"a": 6.756, "b": 3.289, "c": 6.544, "beta": 118.97}, "sites": [["Cu", "2a", 0, 0, 0], ["Cl", "4i", 0.2715, 0, 0.7626]], "relaxed_in": "r²SCAN+rVV10", "starting_structure": "a measured one from the Crystallography Open Database"}, "ground_state": {"method": "r²SCAN+rVV10", "program": "dft", "energy_above_hull_meV_per_atom": 0, "magnetic_order": "antiferromagnetic"}, "notes_on_the_results": {"notes": ["Of the 2.19 that the ions add to the mean permittivity, 1.55 comes from the vibration at 102 cm⁻¹ (kinetic energy 53% Cu and 47% Cl) and 0.55 from that at 282 cm⁻¹ (53% Cu and 47% Cl). The polar vibrations' mean frequency, weighted by what each adds and taken over inverse squares, is 118 cm⁻¹.", "The lowest optical vibration's kinetic energy is 53% Cu and 47% Cl, and the highest one's 53% Cu and 47% Cl.", "Where the gap without exact exchange is narrow or closed, as it is here, HSE06's electronic permittivity can be far off.", "The structure's symmetry forbids piezoelectricity.", "For comparison, the crystal was relaxed again and calculated wholly in PBEsol, with a U of 7 eV on Cu, without dispersion forces. Its volume there is 6.4% larger. Its gap on the k-mesh is then 1.03 eV. That gives a mean electronic permittivity of 5.72 and a static one of 7.98, with the lowest vibration at 87 cm⁻¹. That relaxation, and any run in PBEsol with phonons or Berry phases, count in this record's times, but not in its values.", "The remaining notes are on the crystal's structure and ground state.", "Learned potentials relaxed some other structures of this formula and put them higher, and DFT didn't calculate them, so one may still be lower.", "A non-collinear magnetic order, of which none was calculated, is likely to be lower."]}, "run_times": {"this_property": ["r²SCAN+rVV10 finite-difference Γ-point phonons with their ground state (12 atoms, 96 k-points, spin-polarised): 3.2 min on 16 vCPUs (AMD EPYC).", "r²SCAN+rVV10 single point with Berry-phase polarisation, 19 runs (12 atoms, 245 k-points, spin-polarised): 22 to 46 s each on 16 vCPUs, summing to 12 min.", "HSE06 single point (12 atoms, 36 k-points, spin-polarised): 28 s on 16 vCPUs (AMD EPYC).", "HSE06 DFPT permittivity and Born charges with their ground state (12 atoms, 36 k-points, further k-points of its own for the field's response, spin-polarised): 4.7 min on 32 vCPUs (AMD EPYC).", "PBEsol+U single point, 4 runs (12 atoms, spin-polarised): from 8 s (24 k-points, light settings) to 16 s (45 k-points) on 4 vCPUs (AMD EPYC), summing to 49 s.", "PBEsol+U search for the lowest filling of the orbitals, 2 runs (12 atoms, 12 k-points, spin-polarised, light settings): 5 to 10 s each on 4 vCPUs (AMD EPYC).", "PBEsol+U relaxation, 3 runs (12 atoms, spin-polarised): from 11 s (75 k-points, 2 steps) to 20 s (80 k-points, 9 steps) on 16 vCPUs (AMD EPYC), summing to 47 s.", "PBEsol+U single point with band energies, 3 runs (12 atoms, 160 k-points, spin-polarised): from 14 s (bands at 30 k-points) to 25 s (bands at 98 k-points) on 16 vCPUs, summing to 59 s.", "PBEsol+U DFPT Γ-point phonons, permittivity and Born charges with their ground state (12 atoms, 96 k-points, 294-point k-mesh for the density and further k-points of its own for the field's response, spin-polarised): 3.1 min on 16 vCPUs (AMD EPYC).", "Together these used 8.1 vCPU-hours."]}}